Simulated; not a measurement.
{"formula": "In3AlO6", "space_group": "R-3", "property": "point defect", "of": {"defect": "Mg on Al's site", "site": ["Al", "3b", 0, 0, 0.5]}, "method": {"name": "DD-RSH-CAM supercell at one k-point, with the atoms held where r²SCAN left them after a search in PBEsol, and corrected for its size", "program": "VASP 6.6.1, with our DFT code for the band gap and the permittivities, and pydefect 0.10.1 for the correction", "known_error": "Four deep acceptors' levels were 0.4 to 1.2 eV deeper than measured."}, "notes": ["VASP then ran DD-RSH-CAM on four of the defect's structures and on the perfect cell, with the atoms held. Those are the states that were stable in r²SCAN or might become so, and the hybrid hasn't tested any other charge. The valence-band top is the perfect cell's highest level, moved by r²SCAN's step from its k-point to the true top, and the gap of 4.5 eV is DD-RSH-CAM's by our DFT code. DD-RSH-CAM's share of exact exchange falls from 100% at short range to 25% at long range, which is the inverse of the crystal's electronic permittivity, and is half way between at 0.3 Å.", "This Mg has no valence electron left to give once the defect's charge is −1, so at +1 the further holes are on the host's atoms. Only the nearest neighbours are listed, so longer bonds may be left out.", "The remaining notes are on the crystal's structure and ground state.", "The gap of an oxide of Zn, Cd, In or tetravalent Sn in r²SCAN is often half the real one."], "caution": "Some of these results are doubtful; see the notes after them.", "values": {"host_band_gap_eV": 4.55, "stable_charges": [1, 0, -1], "further_charges_may_be_stable": true, "transition_levels": [{"charges": "+1/0", "above_valence_band_eV": 1.04, "below_conduction_band_eV": 3.5}, {"charges": "0/-1", "above_valence_band_eV": 1.48, "below_conduction_band_eV": 3.06}]}, "structure": {"cell": {"a": 8.851, "c": 10.459}, "sites": [["In", "18f", 0.0422, 0.267, 0.2066], ["Al", "3a", 0, 0, 0], ["Al", "3b", 0, 0, 0.5], ["O", "18f", 0.0246, 0.1979, 0.4031], ["O", "18f", 0.0265, 0.1829, 0.8877]], "relaxed_in": "r²SCAN", "starting_structure": "a calculated one from the Alexandria database"}, "ground_state": {"method": "r²SCAN", "program": "our DFT code", "energy_above_hull_meV_per_atom": 25, "magnetic_order": "none"}, "notes_on_the_results": {"notes": ["Charges from +1 to −1 were calculated, in a supercell of 80 atoms whose images lie 10.5 Å apart. There, at one mean-value k-point, away from Γ, VASP relaxed ten defect structures with PBEsol, and then, with r²SCAN, the best at each charge that the defect held. A relaxation stops, often at its first step in the second functional, once it is predicted to gain under 4 meV more in the first or 8 meV in the second, and that gain is counted. One that runs out of steps may have up to 50 meV left. The size correction (after Kumagai and Oba) uses a static permittivity of 10.0 to 11.1 by axis. Of two sites it is on the one that is lowest at a charge of −1, by 0.13 eV in PBEsol. Its other charges were started only there, and on another site its levels may differ.", "As the Fermi level rises through the gap, the defect's charge goes from +1 to 0, then −1. (+1/0) lies 1.04 eV above the valence-band top and 3.50 eV below the conduction-band bottom. (0/−1) lies 1.48 eV above the valence-band top and 3.06 eV below the conduction-band bottom.", "Counting from the valence-band top, the study from r²SCAN's energies, in HSE06's gap of 3.3 eV, has (0/−1) at 0.86 eV. That puts (0/−1) 2.48 eV below HSE06's conduction-band bottom. That study's energy at a charge of 0 isn't plain r²SCAN's, whose self-interaction tends to spread a carrier. The trapped hole's energy is taken from its orbital, as calculated in the same structure without that carrier.", "At a charge of −1, it has 6 O at 2.06 Å, where Al had 6 O at 1.94 Å. At a charge of 0, with one unpaired electron and 79% of the atoms' spin on two O, it has 6 O at 2.02 to 2.19 Å, where Al had 6 O at 1.94 Å. At a charge of +1, it has 6 O at 1.95 to 2.06 Å, where Al had 6 O at 1.94 Å.", "At a charge of +1, DD-RSH-CAM leaves a force of 1.7 eV/Å, net of any in the perfect cell, on an atom, so that state might gain up to some tenths of an eV by relaxing. With self-interaction taken out, the study in r²SCAN traps a hole 0.86 eV from the valence-band top, at a charge of 0. Methods can differ by half an eV or more on such a carrier, even on one structure.", "No starting structure put a second hole into the first one's distortion, so a state with two may lie lower than any here, which would deepen its level or add one.", "In the study in r²SCAN, the last hole at a charge of +1 is bound hardly more deeply, if at all, than one that traps itself in the perfect crystal, which gains 0.36 eV with its self-interaction avoided. So it may belong or pass to the host, and that charge may not be stable. In our tests on nine oxides of Zn, Cd or main-group metals, DD-RSH-CAM's gap was always wider than the measured one, by 0.7 eV on average. So this gap may be too wide, and levels may lie nearer one edge or both than is given."]}, "run_times": {"this_property": ["Our DFT code, r²SCAN DFPT permittivity and Born charges with their ground state (20 atoms, 81 k-points, further k-points of its own for the field's response): 4 s on one H100 GPU.", "Our DFT code, RPA@r²SCAN dielectric matrix at one q-point with its ground state (20 atoms, 4 k-points, 987 empty bands, 150 eV screening cutoff): 19 s on 16 vCPUs (AMD EPYC).", "Our DFT code, DD-RSH-CAM single point (20 atoms, 54 k-points): 61 s on 16 vCPUs (AMD EPYC).", "Our DFT code, DD-RSH-CAM's screened stand-in single point with band energies (20 atoms, 54 k-points, bands at 2 k-points): 83 s on 16 vCPUs (Intel Xeon).", "Our DFT code, r²SCAN single point (20 atoms, 54 k-points): 8 s on 4 vCPUs (AMD EPYC).", "Our DFT code, HSE06 single point with band energies (20 atoms, 54 k-points, bands at 2 k-points): 81 s on 16 vCPUs (AMD EPYC).", "Our DFT code, r²SCAN single point with band energies (20 atoms, 81 k-points, bands at 4 k-points): 9 s on 4 vCPUs (AMD EPYC).", "Our DFT code, r²SCAN DFPT Γ-point phonons, permittivity and Born charges with their ground state (20 atoms, 81 k-points, further k-points of its own for the field's response): 68 s on 16 vCPUs (AMD EPYC).", "pydefect, finite-size charge corrections, 15 runs: 2 to 3 s each on 4 vCPUs, summing to 34 s.", "Its runs, timed or not, include those on the perfect crystal, and the semilocal search for the defect's structures."]}}